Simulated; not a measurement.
{"formula": "Tl3CeBi3Se8", "space_group": "R-3m", "property": "Bader charges", "method": {"name": "r²SCAN+rVV10, with Bader's analysis of the density", "program": "our DFT code", "known_error": "In our tests on over 100 crystals, our DFT code's and VASP's mean charges of an element differed by 0.01 e in the median, and by about 0.3 e at most, in perchlorates, where our DFT code's match a calculation with all the electrons."}, "notes": ["A Bader charge is not an oxidation state: in a salt it's usually smaller, and in an alloy it also counts how the atoms share the space.", "Our own script averages the atoms' charges, and gives any maximum of the density on a bond between two like atoms of a non-metal or metalloid to those atoms.", "The values leave out spin–orbit coupling.", "The remaining notes are on the crystal's structure and ground state.", "r²SCAN leaves the 4f electron of trivalent Ce at the Fermi level, which can make an insulator a metal. A partly filled 4f shell has several states in r²SCAN, and a calculation can end in one that is up to 0.1 eV per atom above the lowest.", "The ground state's two gaps alone don't show whether spin–orbit coupling has inverted the bands.", "Without spin–orbit coupling, the gap in r²SCAN+rVV10 of a compound of Pb, Bi or Po can be far wider than the real one, as it is in PbTe and Bi₂Te₃.", "With spin–orbit coupling a gap in r²SCAN+rVV10 is usually too narrow, unless the bands are inverted, so it needn't be nearer the real one than the gap without."], "caution": "The crystal's structure or ground state is in some doubt; see the notes after the results.", "values": {"mean_charges_e": {"Tl": 0.57, "Ce": 1.83, "Bi": 1.16, "Se": -0.88}, "mean_basin_volumes_Å3": {"Tl": 31.0, "Ce": 19.7, "Bi": 23.9, "Se": 34.2}}, "structure": {"cell": {"a": 8.424, "c": 22.757}, "sites": [["Tl", "9d", 0.5, 0, 0.5], ["Ce", "3a", 0, 0, 0], ["Bi", "9e", 0.5, 0, 0], ["Se", "6c", 0, 0, 0.2603], ["Se", "18h", 0.1631, 0.8369, 0.0711]], "relaxed_in": "r²SCAN+rVV10", "starting_structure": "a calculated one from the Alexandria database"}, "ground_state": {"method": "r²SCAN+rVV10", "program": "our DFT code", "energy_above_hull_meV_per_atom": 37, "magnetic_order": "none"}, "notes_on_the_results": {"notes": ["The remaining notes are on the crystal's structure and ground state.", "Its Ce comes out tetravalent, with no moment, which is doubtful in a compound without N, O, F or Cl: in our tests Ce was trivalent in all 30 such compounds that had a gap and a measured structure, though most of their formulas ask for that. So the real crystal, if it exists, may have moments on Ce, and then a narrower gap or none, whatever the method's usual error."]}, "run_times": {"this_property": ["Our DFT code, r²SCAN+rVV10 single point with Bader charges (15 atoms, 108 k-points): 2.4 min on 4 vCPUs (Intel Xeon)."]}}